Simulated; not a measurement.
{"formula": "Mn2VAl", "space_group": "P4/mmm", "property": "magnetic ground state among collinear orders", "method": {"name": "r²SCAN", "program": "dft", "known_error": "On metals of V to Ni other than oxides and halides in our tests, it told rightly whether a magnet has a net moment or is an antiferromagnet in 82 of 96, made strong magnets' net moments 14% too large on average, and gave moments to 13 of 22 that have no magnetic order. Its competing phases and elements may have used any of our builds. Put on one zero, their energies agreed within 0.13 meV per atom in nine of ten, but about one magnetic run in fifty ended in another state."}, "notes": ["The moments are spins alone, and a site's is that within a sphere whose radius is about 0.4 of its atom's shortest bond.", "The polarisation is averaged over about 0.1 eV.", "Moments that are too large can reverse the polarisation's sign, as they do in iron.", "In our tests r²SCAN made most magnetic metals' net moments too large, a few by over half. A weak moment can be several times too large, and even a large one may not be real.", "r²SCAN's large moments on Mn made several metals' volumes over 5% too large in our tests."], "caution": "Some of these results are doubtful; see the notes after them.", "structure": {"cell": {"a": 3.08, "c": 5.907}, "sites": [["Mn", "2g", 0, 0, 0.2418], ["V", "1c", 0.5, 0.5, 0], ["Al", "1d", 0.5, 0.5, 0.5]], "relaxed_in": "r²SCAN", "starting_structure": "a calculated one from the Open Quantum Materials Database"}, "values": {"magnetic_order": "ferrimagnetic", "kind_of_order_is_decided_in_this_method": true, "net_moment_μB_per_formula_unit": 4.21, "magnetisation_T": 0.88, "site_moments_μB": {"Mn": 3.3, "V": -1.98, "Al": -0.12}, "spin_polarisation_at_fermi_level_percent": 21, "list_of_orders": [{"order": "the ground state's order (spins opposed in all of the Mn–V pairs at 2.60 Å, none of the Mn–Mn pairs at 2.86 Å, none at 3.05 Å and none at 3.08 Å)", "energy_meV_per_magnetic_atom": 0}, {"order": "spins opposed in all of the Mn–V pairs at 2.60 Å, none of the Mn–Mn pairs at 2.86 Å, all at 3.05 Å and none at 3.08 Å", "energy_meV_per_magnetic_atom": 54}, {"order": "spins opposed in none of the Mn–Mn pairs at 2.86 Å, all at 3.05 Å and half at 3.08 Å (no moment on V)", "energy_meV_per_magnetic_atom": 248}]}, "measured": ["Measured on Mn2VAl (L21, Fm-3m): ordered moment 1.5 μB (for Mn, 298 K, neutron powder diffraction).", "Measured on Mn2VAl (Fm-3m): ordered moment 0.9 μB (for V, by neutron diffraction).", "Measured on Mn2VAl (Fm-3m): ordered moment 1.5 μB (for Mn, give or take 0.3, by neutron diffraction).", "Measured on Mn2VAl (Fm-3m): saturation moment per atom 0.4575 μB (polycrystal, 5 K, SQUID VSM magnetisation).", "Measured on Mn2VAl (L2_1 Heusler, Fm-3m): saturation moment per atom 0.5 μB.", "Measured on Mn2VAl (L2_1, Fm-3m): saturation moment per atom 0.455 μB.", "Measured on Mn2VAl (full Heusler, Fm-3m): saturation moment per atom 0.485 μB (5 K, magnetisation)."], "ground_state": {"method": "r²SCAN", "program": "dft", "energy_above_hull_meV_per_atom": 47}, "notes_on_the_results": {"notes": ["By their coarse meshes of k-points, the list's energies can be several meV off.", "The crystal lies 47 meV per atom above another structure of this formula, one from the Materials Project in space group Fm-3m.", "Spins are opposed in all of the Mn–V pairs at 2.60 Å and in none of the Mn–Mn pairs at 2.86 Å.", "This is the lowest state found from 13 collinear starts. The list's distances and energies, per Mn or V atom, are from rougher runs with fewer k-points, on the structure relaxed from parallel spins. Some spins of a parallel start turned over by themselves, so there is no relaxed parallel state to compare with. The list leaves out further states, from +275 up."]}}